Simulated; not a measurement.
{"formula": "MnCr2S4", "space_group": "Fd-3m", "property": "electronic permittivity and Born charges", "method": {"name": "HSE06 perturbation theory, with the ions held, on the structure from r²SCAN, in its magnetic order and averaged over that order's domains", "program": "dft", "known_error": "In our tests of HSE06 on 15 magnetic insulators, beside four in which it gave no value or didn't finish, the electronic permittivity was typically 6% from the measured one, and no crystal's mean error was much over 10%, except in two compounds of Eu, whose values were 20 and 51% too high."}, "notes": ["The indices and the reflectance, at normal incidence, hold well below the gap and above the vibrations, and the polarisability is by Clausius and Mossotti's relation.", "Tensors have x along a and y in the plane of a and b, and a Born tensor is that of the atom at its site's listed position, with a row for each direction of the field.", "The structure's stability wasn't tested in HSE06.", "The remaining notes are on the crystal's structure and ground state.", "r²SCAN can choose the wrong magnetic order, or give one to a crystal that really has none."], "caution": "Some of these results are doubtful; see the notes after them.", "structure": {"origin_choice": 2, "cell": {"a": 10.104}, "sites": [["Mn", "8a", 0.125, 0.125, 0.125], ["Cr", "16d", 0.5, 0.5, 0.5], ["S", "32e", 0.2612, 0.2612, 0.2612]], "relaxed_in": "r²SCAN", "starting_structure": "a measured one from the Crystallography Open Database"}, "values": {"electronic_permittivity": 7.38, "refractive_index": 2.72, "principal_refractive_indices": [2.716, 2.716, 2.716], "birefringence": 0.0, "reflectance_below_the_gap": 0.213, "electronic_polarisability_Å3_per_formula_unit": 20.9, "electronic_permittivity_tensor": [[7.38, 0, 0], [0, 7.38, 0], [0, 0, 7.38]], "born_charges_e": [{"site": "Mn", "mean": 2.14}, {"site": "Cr", "mean": 2.33, "tensor": [[2.33, 0.63, 0.63], [0.63, 2.33, 0.63], [0.63, 0.63, 2.33]]}, {"site": "S", "mean": -1.7, "tensor": [[-1.7, -0.05, -0.05], [-0.05, -1.7, -0.05], [-0.05, -0.05, -1.7]]}]}, "ground_state": {"method": "r²SCAN", "program": "dft", "energy_above_hull_meV_per_atom": 0, "magnetic_order": "ferrimagnetic"}, "notes_on_the_results": {"notes": ["Where the gap without exact exchange is narrow or closed, as it is here, HSE06's electronic permittivity can be far off.", "The remaining notes are on the crystal's structure and ground state.", "Without a U, the gap in r²SCAN of a compound with moments on an open d shell can be several times too narrow."]}, "run_times": {"this_property": ["HSE06 single point (14 atoms, 3×3×3 k-mesh, spin-polarised): 32 s on 16 vCPUs (AMD EPYC).", "HSE06 DFPT permittivity and Born charges with their ground state (14 atoms, 3×3×3 k-mesh, 6×6×6 k-mesh for the field's response in a reduced basis, 2×2×2 k-mesh for the exact exchange in that response, spin-polarised): 12 min on 32 vCPUs (AMD EPYC).", "Together these used 6.3 vCPU-hours."]}}